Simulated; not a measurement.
{"property": "binding energies and charge levels of a defect pair", "host": "zinc-blende InP", "formula": "InP", "space_group": "F-43m", "defect": "C on a site of P next to C on a site of P", "symbol": "C_P–C_P", "method": "The defects' values and the gaps are calculated by DFT, and not measured. The main ones are the hybrid HSE06's, with r²SCAN's beside them where those were obtained. The program is the DFT code, a plane-wave PAW code, at 420 eV, with one mean-value k-point in each supercell. In every functional the cell is held at r²SCAN's lattice, and the host's sites and the distances between them are r²SCAN's. At each charge r²SCAN relaxed many starts in the small cell (sites, bonds made or broken, spins and random moves), and the best of those in the main cell. HSE06 then relaxed the best few at the charges that might be stable, with further starts where a carrier might settle on one atom. In the main cell the lowest states' energies add r²SCAN's change from that k-point to a 2×2×2 mesh. Charged cells have Kumagai and Oba's correction (Phys. Rev. B 89, 195205), by our own code, with the static permittivity. Band edges are the perfect crystal's in the same functional, a hybrid's from a coarse mesh plus r²SCAN's change to a fine one, and they aren't shifted to the measured gap. As a check of the size, r²SCAN's lowest structures were relaxed again in the large cell. There is no spin–orbit coupling, dispersion term or vibrational energy. Each run's spin is collinear and fixed. Open shells with no net spin were tried only on dangling bonds in a covalent crystal, or where some moments had turned over by themselves. Holes on separate anions were mostly tried only with parallel spins, so their net spin is undecided.", "known_error": "Against 60 measured levels of pairs, most of them in Si and none a deep one in an oxide, this method's HSE06 missed by 0.09 eV on average and by at most 0.42, so close levels or spins may be in the wrong order, and 14 of the 60 came out metastable or at or beyond a band's edge. Against 18 measured binding energies HSE06 missed by 0.21 eV on average and by at most 0.74, nearly always binding too strongly. Other functionals' values weren't checked against measurements. Levels in wide-gap oxides and nitrides are probably less sure, since they move with the share of exact exchange. The large cell moved about 95% of r²SCAN's levels and bindings by 0.09 eV or less, though it tends to move a layered host's further. Searching 61 defects again, with three times the random moves, found a lower state in HSE06 for 5 of them, by 0.2 to 0.5 eV, and at 7 of 183 stable charges.", "definitions": "The two parts are nearest neighbours of their kinds of site, and an interstitial lies beside its partner or on an atom beside it. A binding energy is the separate parts' energy less the pair's, so it's positive where they attract. At a fixed charge the parts share it in the cheapest way that their counted states allow, which may leave a hole (h⁺) or an electron (e⁻) to the crystal. At a given Fermi level each has its own stable charge, and electrons come and go at that level. A neutral defect is the lowest of its neutral state and its charged ones with their carriers given to the crystal, at the band's edge or self-trapped. Each charge has the lowest sites, shape and spin that were found for it, so a level may join states on unlike sites. Levels are thermodynamic. Stable charges, structures and unlabelled values are HSE06's. A level at or just beyond an edge is of a localised state, and may lie inside the real gap, above all where HSE06's is too narrow. Another functional's values are for the same charges, from its own valence band, and may lie outside its own gap. They're left out where no such state was obtained in it, or its lowest isn't counted. A state isn't counted if a carrier has over 30% of its weight spread on the far half of the atoms, so shallow, hydrogen-like levels are missing, and such a donor or acceptor shows as charged across the gap. Nor is one in which the host breaks down at an extreme charge, by joining its anions with more holes than the parts bring or by further atoms leaving their sites, though most that have a milder charge's shape do count, as do most pairs with v_O at +2. Such states weren't searched in full. A state's energy is its cell's less the perfect cell's, with its electrons exchanged at the valence band's top and no reservoir for its atoms. Its nearest atoms are in Å from its middle. An atom's moment is the spin in its share of the cell, which can be a neighbour's dangling bond's. A small v is a vacancy.", "notes_with_values_in_HSE06_unless_they_name_another_method": ["Some of these results are doubtful; see the notes after them."], "band_gap_eV": {"HSE06": 1.35, "r2SCAN": 1.03}, "binding_energies": {"at_fixed_charge": [{"reaction": "C_P(-1) + C_P(-1) + 4 h⁺ → C_P–C_P(+2)", "binding_eV": {"HSE06": 2.85}}, {"reaction": "C_P(-1) + C_P(-1) → C_P–C_P(-2)", "binding_eV": {"HSE06": -0.38, "r2SCAN": -0.37, "r2SCAN_in_the_large_cell": -0.36}}], "by_fermi_level_in_HSE06": [{"fermi_level": "the valence band's top", "reaction": "C_P(-1) + C_P(-1) → C_P–C_P(+2) + 4 e⁻", "binding_eV": {"HSE06": 2.85}}, {"fermi_level": "mid-gap", "reaction": "C_P(-1) + C_P(-1) → C_P–C_P(+2) + 4 e⁻", "binding_eV": {"HSE06": 0.15}}, {"fermi_level": "the conduction band's bottom", "reaction": "C_P(-1) + C_P(-1) → C_P–C_P(-2)", "binding_eV": {"HSE06": -0.38}}], "between_neutral_defects_in_HSE06": {"binding_eV": {"HSE06": 1.19}, "with_their_carriers_in_the_crystal": ["C_P(-1)"]}, "further_apart_in_r2SCAN": {"charge": -2, "about": "Some pairings beyond nearest neighbours, on the nearest pair's kinds of site, each relaxed once at its spin, with no search. A negative energy means that it's bound more strongly.", "pairings": [{"sites_apart_Å": 5.91, "energy_above_the_nearest_pair_eV": {"r2SCAN": -0.14}}]}}, "stable_charges_in_HSE06": [2, -2], "charge_transition_levels": [{"transition": "(+2/-2)", "above_valence_band_eV": {"HSE06": 0.81, "r2SCAN": 0.51, "r2SCAN_in_the_large_cell": 0.5}, "below_conduction_band_in_HSE06_eV": 0.54}], "levels_of_metastable_charges_between": [{"transition": "(+2/+1)", "above_valence_band_eV": {"HSE06": 0.99, "r2SCAN": 0.63}, "below_conduction_band_in_HSE06_eV": 0.36}, {"transition": "(+1/0)", "above_valence_band_eV": {"HSE06": 0.68, "r2SCAN": 0.43}, "below_conduction_band_in_HSE06_eV": 0.67}], "levels_at_or_just_beyond_an_edge_in_HSE06": [{"transition": "(+4/+2)", "above_valence_band_eV": {"HSE06": -0.08, "r2SCAN": -0.39, "r2SCAN_in_the_large_cell": -0.39}, "below_conduction_band_in_HSE06_eV": 1.43}], "parts_alone": {"C_P": {"stable_charges_in_HSE06": [-1], "charge_transition_levels": []}}, "states": [{"method": "HSE06, with r²SCAN's change to the finer mesh in its energy", "charge": 4, "stable_for_fermi_levels_eV": null, "net_spin_μB": 0, "structure": "One C lies 0.66 Å from a 4-fold site of P, with 1 C at 1.25 Å and 2 In at 2.20 to 2.50 Å. One C lies 0.59 Å from a 4-fold site of P, with 1 C at 1.25 Å and 2 In at 2.37 Å. A 4-fold site of P is empty, 4.19 Å from the C and 4.29 Å from the C. Those two atoms are 1.25 Å apart.", "energy_eV": {"HSE06": 1015.875}, "of_which_Kumagai_Oba_correction_eV": 1.189}, {"method": "HSE06, with r²SCAN's change to the finer mesh in its energy", "charge": 3, "stable_for_fermi_levels_eV": null, "net_spin_μB": 1, "structure": "One C lies 0.62 Å from a 4-fold site of P, with 1 C at 1.26 Å and 2 In at 2.35 to 2.36 Å. One C lies 0.64 Å from a 4-fold site of P, with 1 C at 1.26 Å and 2 In at 2.33 to 2.37 Å. A 4-fold site of P is empty, 4.63 Å from the C and 3.75 Å from the C. Those two atoms are 1.26 Å apart. Its largest moments, in μB, are 0.42 on In.", "energy_eV": {"HSE06": 1016.077}, "of_which_Kumagai_Oba_correction_eV": 0.622}, {"method": "HSE06, with r²SCAN's change to the finer mesh in its energy", "charge": 2, "stable_for_fermi_levels_eV": [0.0, 0.81], "net_spin_μB": 0, "structure": "One C lies 0.92 Å from a 4-fold site of P, with 1 C at 1.26 Å and 3 In at 2.31 to 2.81 Å. One C lies 0.34 Å from a 4-fold site of P, with 1 C at 1.26 Å and 3 In at 2.33 to 2.59 Å. A 4-fold site of P is empty, 3.27 Å from the C and 4.51 Å from the C. Those two atoms are 1.26 Å apart. Of the host's other atoms, these have drawn together: In–In from 4.18 to 3.13 Å.", "energy_eV": {"HSE06": 1015.721}, "of_which_Kumagai_Oba_correction_eV": 0.253, "nearest_atoms": ["C 0.09 -0.48 0.48", "C -0.05 -1.36 1.36", "In 1.34 0.90 -0.90", "In 1.43 3.11 -3.11", "In 1.38 -2.65 2.65", "In -1.50 -2.64 -0.37", "In -1.50 0.37 2.63", "In -1.71 0.13 -3.57", "In -1.71 3.57 -0.13"], "next_state_found": {"method": "HSE06, with r²SCAN's change to the finer mesh in its energy", "higher_by_eV": {"HSE06": 0.05}, "net_spin_μB": 0, "structure": "One C lies 0.54 Å from a 4-fold site of P, with 1 C at 1.25 Å and 3 In at 2.30 to 2.93 Å. One C lies 0.71 Å from a 4-fold site of P, with 1 C at 1.25 Å and 3 In at 2.33 to 2.94 Å. A 4-fold site of P is empty, 4.66 Å from the C and 3.55 Å from the C. Those two atoms are 1.25 Å apart. Of the host's other atoms, these have drawn together: In–In from 4.18 to 3.29 Å."}}, {"method": "HSE06, with r²SCAN's change to the finer mesh in its energy", "charge": 1, "stable_for_fermi_levels_eV": null, "net_spin_μB": 1, "structure": "One C lies 0.94 Å from a 4-fold site of P, with 1 C at 1.26 Å and 3 In at 2.32 to 2.84 Å. One C lies 0.32 Å from a 4-fold site of P, with 1 C at 1.26 Å and 3 In at 2.32 to 2.59 Å. A 4-fold site of P is empty, 3.26 Å from the C and 4.49 Å from the C. Those two atoms are 1.26 Å apart. Of the host's other atoms, these have drawn together: In–In from 4.18 to 3.12 Å. Its largest moments, in μB, are 0.18 on In and 0.18 on In.", "energy_eV": {"HSE06": 1016.708}, "of_which_Kumagai_Oba_correction_eV": 0.042}, {"method": "HSE06, with r²SCAN's change to the finer mesh in its energy", "charge": 0, "stable_for_fermi_levels_eV": null, "net_spin_μB": 0, "structure": "One In lies between the sites, with 2 P at 2.58 Å and 1 In at 2.91 Å. One C lies 0.63 Å from a 4-fold site of P, with 1 C at 1.24 Å and 1 In at 2.17 Å. One C lies 0.71 Å from a 4-fold site of P, with 1 C at 1.24 Å and 2 In at 2.28 Å. A 4-fold site of P is empty, 2.05 Å from the In, 4.74 Å from the C and 4.07 Å from the C. A 4-fold site of In is empty, 1.19 Å from the In, 2.88 Å from the C and 2.90 Å from the C. The two empty sites are 2.56 Å apart. Of the host's other atoms, these have drawn together: In–In from 4.18 to 3.15 Å.", "energy_eV": {"HSE06": 1017.389}, "of_which_Kumagai_Oba_correction_eV": 0}, {"method": "HSE06, with r²SCAN's change to the finer mesh in its energy", "charge": -2, "stable_for_fermi_levels_eV": [0.81, 1.35], "net_spin_μB": 0, "structure": "One C lies on a 4-fold site of P, with 4 In at 2.22 to 2.27 Å. One C lies on a 4-fold site of P, with 4 In at 2.22 to 2.27 Å. Those two atoms are 3.98 Å apart.", "energy_eV": {"HSE06": 1018.958}, "of_which_Kumagai_Oba_correction_eV": 0.431, "nearest_atoms": ["C 0.00 1.41 1.41", "C 0.00 -1.41 -1.41", "In -1.28 -2.69 -2.68", "In -1.29 2.68 2.69", "In 1.29 2.73 0.18", "In 1.29 -0.18 -2.73", "In 1.29 -2.73 -0.18", "In 1.29 0.18 2.73", "In -1.09 0.00 0.00"]}], "search": {"charges_tried": [-4, -3, -2, -1, 0, 1, 2, 3, 4, 5, 6], "r2SCAN_relaxations_in_the_small_cell": 643, "r2SCAN_relaxations_in_the_main_cell": 69, "HSE06_relaxations": 22}, "host_crystal": {"lattice": "relaxed in r²SCAN", "primitive_cell_Å": ["2.9536 -2.9536 0.0000", "-2.9536 0.0000 -2.9536", "2.9536 2.9536 0.0000"], "atoms_Å": ["In 0.0000 0.0000 0.0000", "P 1.4768 -1.4768 -1.4768"], "static_permittivity_in_r2SCAN_xx_yy_zz": [12.7, 12.7, 12.7], "supercells": {"small": {"atoms": 64, "nearest_image_Å": 11.8}, "main": {"atoms": 216, "nearest_image_Å": 17.7, "matrix": [[-3, -6, -3], [-3, 0, 3], [-3, 0, -3]], "k_point": [0.23, -0.23, -0.25]}, "large": {"atoms": 512, "nearest_image_Å": 23.6}}}, "notes_on_the_results": {"notes_with_values_in_HSE06_unless_they_name_another_method": ["C_P–C_P(0) has more of the host's atoms off their sites than at -2, so its further carriers may be held by the rearranged host as much as by the defect."]}, "run_times": ["search of many r²SCAN relaxations, four at a time, in the small cell, 13 runs (64 atoms): 959 to 2,447 s each on 16 vCPUs (AMD EPYC).", "r²SCAN relaxation, in the main cell, 71 runs: 4 to 20 s each on one H100.", "HSE06 band edges, in the primitive cell (2 atoms): 10 s on 32 vCPUs (AMD EPYC).", "r²SCAN band edges, in the primitive cell, 2 runs (2 atoms): 5 to 24 s each on 32 vCPUs (AMD EPYC).", "HSE06 relaxation, in the main cell, 23 runs: 12 to 59 s each on one H100.", "r²SCAN single point, in the main cell on 2×2×2 k-points, 43 runs: 8 to 15 s each on one H100.", "r²SCAN single point, in the main cell, 13 runs: 4 to 6 s each on one H100.", "r²SCAN relaxation, in the large cell, 5 runs: 12 to 22 s each on one H100."]}